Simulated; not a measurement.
{"formula": "SrO", "space_group": "Fm-3m", "property": "the optical frequencies, with the atoms that move in each", "method": {"name": "lattice dynamics at Γ, starting from the crystal as relaxed in MS2", "program": "VASP 6.6.1", "run_in": "MS2", "as_run": ["VASP calculated the vibrations at Γ from displacements in MS2, for the relaxed crystal."], "in_general": "The harmonic frequencies at the zone centre of the primitive cell are calculated in the ground state's own method and magnetic order, for a metal or an insulator. They leave out the longitudinal shift, anharmonicity and the rest of the zone, so they can't show that a crystal is stable. Against 15 or more crystals' measurements, r²SCAN's and HSE06's highest frequency was typically 2 or 3% off, more if soft. Our DFT code gives the force constants, or VASP the forces on displaced atoms, from which our own scripts take them. The scripts impose the crystal's symmetry and the acoustic sum rule, and find the modes."}, "notes": ["VASP calculated the vibrations at Γ from displacements in MS2, for the relaxed crystal."], "values": {"lowest_optical_vibration_at_Γ_in_cm⁻¹": 224, "highest_vibration_at_Γ_without_the_longitudinal_shift_in_cm⁻¹": 224}, "structure": {"cell": {"a": 5.156}, "sites": [["Sr", "4a", 0, 0, 0], ["O", "4b", 0.5, 0.5, 0.5]], "relaxed_in": "MS2", "starting_structure": "a measured one from the Crystallography Open Database"}, "notes_on_the_results": {"notes": ["Optical vibrations at Γ in cm⁻¹: 224 (×3). Its kinetic energy is 85% O and 15% Sr. In a polar crystal these are the transverse frequencies.", "Each element's frequency in cm⁻¹, if one of its atoms moved in every primitive cell, all in step, with the other atoms held, as a root mean square over sites and directions: Sr 88 and O 206. That leaves out the forces between an atom and its own copies, the nearest 3.6 Å away, so an atom that moved alone could be far faster. The root mean square of all the frequencies at Γ, with the three acoustic ones as zero, is 159 cm⁻¹."]}, "run_times": {"this_calculation": ["VASP, MS2 forces in one displaced cell for Γ phonons, 2 runs (2 atoms, 7×7×7 k-mesh): 23 to 24 s each on 16 vCPUs (AMD EPYC)."]}}